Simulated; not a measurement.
{"property": "capture of carriers at a defect's level", "host": "monoclinic HfO₂", "formula": "HfO2", "space_group": "P2_1/c", "defect": "Mg on a site of Hf next to Ta on a site of Hf", "symbol": "Mg_Hf–Ta_Hf", "level": "(-2/-3)", "series": ["Capture at the levels of Mg_Hf–Ta_Hf in monoclinic HfO₂", "Capture at the (-2/-3) level of Mg_Hf in monoclinic HfO₂, alone and with a neighbouring defect", "Capture at the (-2/-3) level of Ta_Hf in monoclinic HfO₂, alone and with a neighbouring defect"], "method": "Every value is calculated by DFT, and not measured, in our plane-wave PAW DFT code. Each is under its method's name: the screened hybrid HSE06; DD-r²SCAN, which is r²SCAN with a share of 1/ε∞ = 0.22 of unscreened exact exchange; the middle-range hybrid HISS; or plain r²SCAN, whose gap is too narrow. The cell has 144 sites, on r²SCAN's lattice, with one mean-value k-point and smooth cutoffs centred on 510 eV (HSE06 and HISS) and 540 eV (DD-r²SCAN and r²SCAN). Each charge's start came from a search of many sites, shapes and spins in r²SCAN and HSE06, on an earlier build. HSE06 relaxed those starts. To find two states that a downhill path joins, one charge's structure is then given the other charge and relaxed. Each method relaxed both states at those spins, and followed each along the line through the minima, with closed shells kept unpolarised. Lower electronic states were searched for at both minima's structures, and not at the other points. The points take a looser SCF tolerance than the default, which moved a test's energy by under 0.2 meV. Where the carrier leaves its orbital on the defect, the difference of the two curves is extended as a straight line. Levels have Kumagai and Oba's correction (Phys. Rev. B 89, 195205), and count from that method's own band edges. The ions beyond the cell are added, as a second vibration that a point charge displaces, to the relaxation energies, Huang–Rhys factors, light, barriers and cross-sections. Cross-sections follow Alkauskas, Yan and Van de Walle (Phys. Rev. B 90, 075202), on each method's anharmonic curves. All take HSE06's electron–phonon coupling with the bands within 26 meV of the edge, uncorrected for the cell's charge, and a point charge's Sommerfeld factor at HSE06's harmonic mean mass. That analysis is by our own code. There is no spin–orbit coupling, dispersion term, vibrational entropy or narrowing of the gap by vibrations.", "lab_check": {"result": "This kind missed most of the marks that were set before it was compared with measurements. Only its levels passed. The figures are HSE06's, mostly for Si, Ge and GaN, and no gate oxide or silicon nitride was checked.", "levels": "Passed in HSE06 and DD-r²SCAN, and missed in the other two. 55 of 57 were found, and missed by 0.13 eV on average (10% of the gap), and by up to 0.67. DD-r²SCAN's missed by 0.13, HISS's by 0.18 and r²SCAN's by 0.28. Differences within a host missed by 0.14 eV, which is 90% of their mean size, though those over 0.2 eV had the right sign in 93% of pairs. The only three in oxides (Ga₂O₃ and ZnO) were all about 0.4 eV too shallow (34 to 71% of their depth). HSE06's gaps of GaN and AlN are 8% too narrow, and the other hybrids' 5 to 16% too wide. Oxides' gaps may be further off.", "relaxation_energies": "Missed. 20 were too large by 0.17 eV on average (53% of the measured mean), as an offset and not a factor, and the other hybrids' were larger still. In GaN about 0.07 eV of that comes from how the measured ones are defined. Changes within a host were good to 28%, and those over 0.1 eV had the right sign in 96% of pairs. Ten phonon energies were 37% too low, largely as they leave out the ions beyond the cell.", "light": "Missed. All 16 energies were too low, by 0.45 eV on average (17%; DD-r²SCAN's missed by 12% and HISS's by 11%) and by up to 1.3 in ZnO, though changes over 0.2 eV within a host all had the right sign. Ten widths in GaN were within 11% on average, but their order was unreliable.", "cross_sections": "Missed badly. 30 of 44 got a value. The 16 that release under three times their relaxation energy were off by a median factor of 10, and by up to 10⁵. The other 14 were off by a median factor of about 6,000, and by up to 10¹⁰ or more, nearly all too low, as were all 7 at attractive centres.", "barriers": "Missed. The cross-sections' own had a value for only 11, which missed by 0.02 eV on average, or as much as their size. Of the 16 classical barriers on the curves, 8 were under 0.1 eV, and the rest were 0.12 to 2.3 eV. So a high barrier or a small cross-section here doesn't show that the real capture is slow."}, "known_error": "A random sample, of 69 levels of 25 defects, was repeated in HSE06 in a cell about twice as large, at one k-point. In gaps over 2 eV the levels moved by 0.3% of the gap on average, the relaxation energies by 1.5% of their mean and the barriers by 5% of theirs. In narrower gaps those were 1.3%, 7% and 27%, the last mostly in a few cases. Cross-sections typically moved under twofold, but at worst by over 10⁵ (in Ge). By the later, fuller set of those repeats, about one in nine distances between the minima, and one in seven Huang–Rhys factors, moved by 10% or more. Searching 26 crossings in all coordinates changed their barriers by about 20% of their mean, and lowered 5 by over 0.1 eV. In a small cell, VASP's HSE06 repeated 172 sums of the two relaxation energies to 0.3% of their mean in the wider gaps, and to 0.5% in the narrower. In one more it ended in another electronic state, and was 55% higher. A barrier that rests on an extended curve is rough. Searching 61 defects again, with three times the random moves, found a lower state at 7 of their 183 stable charges (4%).", "definitions": "Q is the mass-weighted distance along the straight line from the higher charge's minimum (x = 0) to the lower's (x = 1). A charge's relaxation energy is its energy at the other's structure above its own minimum. Its phonon energy is from the cell's curvature along Q about that minimum, and its Huang–Rhys factor counts the phonons in its relaxation. A barrier on the curves is the least classical energy at which the two states meet, with the carrier at its band's edge. Tunnelling or a crossing off the line can make a real activation energy far lower, and a repulsive centre's field adds to it. Marcus's is (released − λ)²/4λ, for the mean relaxation energy λ, where the two are within twofold. A capture is inverted if it releases more than the final charge's relaxation energy. Light's energies are vertical ones, between the level and that band's edge. They're given where they lie in the gap and both charges keep the carrier on the defect, and don't show that it glows. A width is at half height, for a Gaussian. It takes one vibration along the line for all those in the cell, and so is narrower than they would give wherever soft and stiff ones both take part. A cross-section is for direct capture by many phonons alone, into one final structure, and is the coefficient over √(3kT/m), with the density-of-states mass. It leaves out capture through excited or hydrogen-like states, other vibrations, Auger capture and light, so a real one can be far larger. The carrier is taken to be in its band, though many oxides trap holes by themselves. A host's atom between the sites, with an empty site beside it, has sometimes just swung aside by about 1 Å, with its bonds whole. A small v is a vacancy.", "notes_with_values_in_HSE06_unless_they_name_another_method": ["In this host HSE06 traps a hole with no defect, about 0.11 eV from its band's edge. So a defect binds one only by as much as its level is deeper than that.", "Some of these results are doubtful; see the notes after them."], "band_gap_eV": {"HSE06": 5.72, "DD-r²SCAN": 6.58, "HISS": 6.58, "r²SCAN": 4.59}, "level_above_valence_band_eV": {"HSE06": 5.65, "DD-r²SCAN": 6.07, "HISS": 6.34, "r²SCAN": 4.77}, "distance_between_the_minima_u½Å": {"HSE06": 1.6, "DD-r²SCAN": 1.57, "HISS": 1.52, "r²SCAN": 1.53}, "longest_move_of_an_atom_Å": {"HSE06": 0.08, "DD-r²SCAN": 0.09, "HISS": 0.09, "r²SCAN": 0.08}, "part_of_each_relaxation_energy_from_ions_beyond_the_cell_eV": 0.28, "states": [{"charge": -2, "net_spin_μB": 1, "structure_in_HSE06": "One Mg lies on a 7-fold site of Hf, with 7 O at 2.03 to 2.54 Å. One Ta lies on a 7-fold site of Hf, with 7 O at 1.98 to 2.25 Å. Those two atoms are 3.15 Å apart.", "relaxation_energy_eV": {"HSE06": 0.81, "DD-r²SCAN": 0.88, "HISS": 0.92, "r²SCAN": 0.7}, "phonon_energy_meV": {"HSE06": 42, "DD-r²SCAN": 45, "HISS": 49, "r²SCAN": 38}, "Huang_Rhys_factor": {"HSE06": 16.0, "DD-r²SCAN": 17.0, "HISS": 17.0, "r²SCAN": 14.0}}, {"charge": -3, "net_spin_μB": 2, "structure_in_HSE06": "One Mg lies on a 7-fold site of Hf, with 7 O at 2.00 to 2.59 Å. One Ta lies on a 7-fold site of Hf, with 7 O at 2.04 to 2.28 Å. Those two atoms are 3.16 Å apart.", "relaxation_is_a_rough_one_from_an_extended_curve_in": "r²SCAN", "relaxation_energy_eV": {"HSE06": 0.7, "DD-r²SCAN": 0.79, "HISS": 0.84, "r²SCAN": 0.57}, "phonon_energy_meV": {"HSE06": 39, "DD-r²SCAN": 43, "HISS": 46, "r²SCAN": 35}, "Huang_Rhys_factor": {"HSE06": 14.0, "DD-r²SCAN": 15.0, "HISS": 15.0, "r²SCAN": 12.0}}], "electron_capture": {"reaction": "Mg_Hf–Ta_Hf(-2) + e⁻ → Mg_Hf–Ta_Hf(-3)", "centre": "repulsive", "energy_released_eV": {"HSE06": 0.07, "DD-r²SCAN": 0.51, "HISS": 0.23, "r²SCAN": -0.19}, "barrier_on_the_curves_eV": {"DD-r²SCAN": 0.03}, "Marcus's_barrier_eV": {"HSE06": 0.16, "DD-r²SCAN": 0.03, "HISS": 0.12, "r²SCAN": 0.27}, "absorbed_light_that_frees_the_carrier_eV": {"HSE06": 0.89, "DD-r²SCAN": 1.39, "HISS": 1.16, "r²SCAN": 0.52}, "doubts_on_the_cross_section": "With the coupling at Mg_Hf–Ta_Hf(-2) instead, HSE06 gives 7.4e-20 cm².", "direct_multiphonon_cross_section_at_300_K_cm²": {"HSE06": 2.5e-21, "DD-r²SCAN": 3.9e-19, "HISS": 1.2e-20, "r²SCAN": 1.1e-23}, "its_range_among_the_hybrids_in_decades": 2.2, "in_HSE06": {"coupling_eV_per_u½Å": 0.029, "coupling_taken_at": "Mg_Hf–Ta_Hf(-3)", "Sommerfeld_factor_at_300_K": 0.00016, "coefficient_at_300_K_cm³_per_s": 2.4e-14, "cross_section_cm²": {"150 K": 1.8e-23, "450 K": 3.1e-20}, "its_activation_energy_near_300_K_eV": 0.17}}, "hole_capture": {"reaction": "Mg_Hf–Ta_Hf(-3) + h⁺ → Mg_Hf–Ta_Hf(-2)", "centre": "attractive", "energy_released_eV": {"HSE06": 5.65, "DD-r²SCAN": 6.07, "HISS": 6.34, "r²SCAN": 4.77}, "barrier_rests_on_an_extended_curve_in": "HSE06, DD-r²SCAN, HISS and r²SCAN", "barrier_on_the_curves_eV": {"HSE06": "over 2.5", "DD-r²SCAN": "over 2.5", "HISS": "over 2.5", "r²SCAN": "over 2.5"}, "Marcus's_barrier_eV": {"HSE06": "over 2.5", "DD-r²SCAN": "over 2.5", "HISS": "over 2.5", "r²SCAN": "over 2.5"}, "emitted_light_eV": {"HSE06": 4.83, "DD-r²SCAN": 5.19, "HISS": 5.42, "r²SCAN": 4.07}, "its_width_at_0_K_eV": {"HSE06": 0.51, "DD-r²SCAN": 0.53, "HISS": 0.55, "r²SCAN": 0.48}, "doubts_on_the_cross_section": "In HSE06 the capture releases over three times its relaxation energy, where one vibration gives far too little, and other routes usually take over. An attractive centre often captures much faster through its hydrogen-like states.", "direct_multiphonon_cross_section_at_300_K_cm²": {"HSE06": "under 1e-24", "DD-r²SCAN": "under 1e-24", "HISS": "under 1e-24", "r²SCAN": "under 1e-24"}, "in_HSE06": {"coupling_eV_per_u½Å": 0.024, "coupling_taken_at": "Mg_Hf–Ta_Hf(-2)", "Sommerfeld_factor_at_300_K": 45.0}}, "agreement_between_methods": {"the_level_lies": {"in the gap's upper half": "HSE06, DD-r²SCAN and HISS", "outside the gap": "r²SCAN"}, "the_lower_barrier_on_the_curves_is": {"the electron's": "HSE06, DD-r²SCAN, HISS and r²SCAN"}, "the_electron's_capture_is": {"not inverted": "HSE06, DD-r²SCAN, HISS and r²SCAN"}, "the_hole's_capture_is": {"inverted": "HSE06, DD-r²SCAN, HISS and r²SCAN"}, "range_of_λ_among_the_hybrids_as_percent_of_its_mean": 15}, "atoms_in_HSE06": {"orbital_that_takes_the_carrier": "By Löwdin's projections at x = 0.5 and one k-point, which can make like atoms differ, it has 63% on Ta1 (mostly d), and 3% on the half of the atoms that is furthest from the defect.", "bonds_and_near_distances_that_change_most_Å_from_-2_to_-3": ["O3–Ta1 2.022 → 2.112", "O1–Ta1 1.985 → 2.061", "Hf4–O5 2.224 → 2.161", "Hf3–O3 2.062 → 2.003", "Hf1–O10 2.238 → 2.179", "Hf2–O3 2.119 → 2.066"], "columns": "atom | place at x = 0, in Å from the defect's middle | move to x = 1, in Å | moments at x = 0 and 1, in μB | Bader charges likewise", "nearest_atoms": ["Mg1 | 1.18 -0.20 1.02 | -0.03 0.02 -0.03 | 0.00 0.01 | 1.77 1.77", "Ta1 | -1.18 0.20 -1.02 | -0.07 -0.01 -0.02 | 0.69 1.26 | 2.68 2.28", "O1 | -0.56 0.81 0.77 | 0.03 0.06 0.01 | 0.01 0.03 | -1.36 -1.38", "O2 | 0.46 -0.91 -0.88 | 0.00 0.00 0.00 | 0.03 0.03 | -1.36 -1.37", "O3 | -0.02 1.66 -1.81 | 0.01 0.06 0.00 | 0.03 0.05 | -1.35 -1.36", "O4 | 0.12 -1.78 1.84 | -0.01 0.01 0.00 | 0.00 0.00 | -1.39 -1.40", "O5 | -1.82 -1.29 -2.48 | -0.02 -0.06 -0.06 | 0.02 0.05 | -1.41 -1.42", "O6 | -2.85 1.30 -0.07 | -0.07 0.01 0.04 | 0.03 0.04 | -1.41 -1.42", "O7 | 1.93 1.21 2.55 | 0.00 0.01 0.00 | 0.00 0.00 | -1.43 -1.43", "O8 | -2.28 -1.36 0.14 | -0.02 -0.04 0.01 | 0.02 0.03 | -1.41 -1.41", "O9 | 2.85 -1.38 0.10 | 0.01 0.01 0.00 | 0.00 0.00 | -1.44 -1.44", "O10 | -2.31 1.21 -2.68 | -0.07 0.03 -0.03 | 0.01 0.04 | -1.40 -1.42", "O11 | 2.38 1.34 -0.11 | 0.01 0.01 0.00 | 0.00 0.00 | -1.42 -1.42", "O12 | 2.50 -1.38 2.84 | 0.00 0.00 0.01 | 0.00 0.00 | -1.41 -1.40", "Hf1 | -3.41 2.76 -1.50 | 0.02 -0.02 0.01 | 0.01 0.06 | 2.76 2.74", "Hf2 | -0.76 2.33 -3.68 | 0.01 -0.03 0.03 | 0.01 0.04 | 2.76 2.75", "Hf3 | 1.70 2.75 -1.49 | -0.02 0.00 -0.01 | 0.01 0.03 | 2.76 2.74", "Hf4 | -0.76 -2.84 -3.67 | -0.01 0.00 -0.01 | 0.01 0.01 | 2.76 2.76"]}, "curves_in_HSE06": {"columns": "x | Q in u½Å | the cell's energy in eV above its own minimum, of Mg_Hf–Ta_Hf(-2) | of Mg_Hf–Ta_Hf(-3). Brackets mark a point that the curve leaves out, as one charge's electrons are changing their state there or before it, and a dash one that wasn't obtained.", "points": ["-2.43 | -3.89 | 2.530 | –", "-1.64 | -2.63 | 1.350 | –", "-1.06 | -1.70 | 0.594 | –", "-0.51 | -0.82 | 0.140 | (0.692)", "0.00 | 0.00 | 0.000 | 0.421", "0.25 | 0.40 | 0.033 | 0.246", "0.50 | 0.80 | 0.133 | 0.112", "0.75 | 1.20 | 0.299 | 0.029", "1.00 | 1.60 | 0.530 | 0.000", "1.55 | 2.48 | 1.271 | 0.147", "2.12 | 3.38 | 2.339 | 0.605", "2.69 | 4.30 | (3.697) | 1.401", "3.30 | 5.27 | – | 2.599"]}, "host_crystal": {"primitive_cell_Å": ["5.1136 0.0000 -0.0068", "0.0000 5.1816 0.0000", "-0.8647 0.0000 5.2237"], "supercell_matrix": [[-1, 2, -1], [1, 2, 1], [2, -1, -1]], "nearest_image_Å": 12.4, "means_over_directions_in_r²SCAN": {"optical_permittivity": 4.55, "static_permittivity": 17.6, "mean_longitudinal_optical_phonon_meV": 83}, "masses_of_one_band_and_valley_in_HSE06": {"electron": {"density_of_states": 1.6, "harmonic_mean": 1.3}, "hole": {"density_of_states": 3.1, "harmonic_mean": 2.7}}}, "notes_on_the_results": {"notes_with_values_in_HSE06_unless_they_name_another_method": ["In the search for starts this pair at -3 lay above its separated parts at every Fermi level, so there it isn't bound, and would last only while they can't move.", "In r²SCAN the level lies outside the gap, so one of the two charges would give up its carrier to a band."]}, "run_times": ["HSE06 relaxation and search for lower electronic states in our DFT code, 3 runs (144 atoms): 44 to 47 s each on one H100.", "HSE06 in our DFT code: both charges' relaxations, the points of both curves, and the searches for lower electronic states (144 atoms): 325 s on one H100.", "HSE06 relaxation of the perfect supercell, and band edges in the primitive cell, in our DFT code (144 atoms): 19 s on one H200.", "HSE06 electron–phonon couplings with the band edges in our DFT code (144 atoms): 228 s on one H100.", "DD-r²SCAN in our DFT code: both charges' relaxations, the points of both curves, and the searches for lower electronic states (144 atoms): 403 s on one H100.", "DD-r²SCAN relaxation of the perfect supercell, and band edges in the primitive cell, in our DFT code (144 atoms): 17 s on one H200.", "HISS in our DFT code: both charges' relaxations, the points of both curves, and the searches for lower electronic states (144 atoms): 423 s on one H100.", "HISS relaxation of the perfect supercell, and band edges in the primitive cell, in our DFT code (144 atoms): 49 s on one H200.", "r²SCAN in our DFT code: both charges' relaxations, the points of both curves, and the searches for lower electronic states (144 atoms): 2,019 s on 32 vCPUs (AMD EPYC 9755).", "r²SCAN relaxation of the perfect supercell, and band edges in the primitive cell, in our DFT code (144 atoms): 20 s on 32 vCPUs (AMD EPYC)."]}